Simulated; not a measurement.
{"material": "amorphous SiO₂/largely crystalline HfO₂ with an oxide layer of 50% Ag and 50% Lu, at 10.9×10¹⁴ cations/cm²", "family": "thinner and thicker dipole layers between amorphous silica and largely crystalline hafnia", "design": {"dopant": "Lu", "codopant": "Ag", "share": 50, "cations": 12}, "added_cations_1e14_per_cm2": {"Ag": 5.44, "Lu": 5.44}, "method": "Learned potentials made this structure. NEP89 quenched the two films, and PET-MAD relaxed them, and then, with every mass set to 25 u, melted the middle of the stack at 5000 K, held it at 3200 K for 4.5 ps, cooled it to 1400 K in 9 ps and then to 100 K, and relaxed it. r²SCAN at 500 eV (PAW, Γ point, dipole correction) then relaxed it for up to 12 steps, towards 0.12 eV/Å. Atoms tagged 0 stayed where the potentials put them, and those tagged 2 moved as one body. The undoped stacks' and crystalline oxides' values were calculated beforehand in the DFT code, with the same PAW files. A threshold shift is the vacuum step of a blank, which is the same stack with a layer of HfO₂, less this stack's. The blank's layer has as many cations as this one. What HSE06 adds to the blank is taken from a blank with eight. No cell was tested for whether bonds still join the silica to the hafnia.", "check_against_measurements": "At this dose the method failed its check. With La, Al and Y, mean shifts from the blank were 0.37 V off, where predicting no shift gives 0.29, though the three came out in the measured order. From the stack with no layer, which wasn't the check's zero, they were 0.20 V off. The measured values were interpolated or scaled from other doses, and the other elements and quantities are unchecked at this one. No measured shift was compared for Ag. No measured shift was compared for Lu.", "limits": "There is no silicon channel, gate metal or fixed charge, and the layer was put at the interface by hand. The potentials have no explicit long-range electrostatics. PET-MAD's energies favour large dipoles more than r²SCAN's do, so it probably exaggerates differences between layers. The slab's free faces can set its gap. The melt's height is fixed by an assumed volume for each oxide, which the added thickness mostly repeats.", "note": "This is one small glass. Its step scatters from glass to glass by 0.6 to 1.2 V, depending on the layer, so only the mean of many is a prediction. A state's shares are as the DFT code divides it among the atoms, and another division would give other shares.", "zero_of_the_shifts": "The blank only adds HfO₂ to HfO₂, which should shift nothing, yet its vacuum step lies 0.41 ± 0.05 V from that of the stack with no layer, for an unknown cause. So the zero of these shifts is unsure by about that much, and those from the blank were mostly more negative than the measured ones.", "threshold_shift_of_all_cells_V": {"mean": -1.001, "standard_error": 0.092, "cells": 122, "mean_from_the_stack_with_no_layer": -0.573}, "left_out_of_the_mean_because": "the gap was under 0.2 eV", "r2SCAN": {"vacuum_step_hafnia_less_silica_eV": -1.564, "slab_gap_eV": 0.094, "highest_filled_state_shares": {"O": 0.65, "Si": 0.02, "Hf": 0.0, "Lu": 0.01, "Ag": 0.32}, "lowest_empty_state_shares": {"O": 0.55, "Si": 0.01, "Hf": 0.02, "Lu": 0.01, "Ag": 0.41}, "threshold_shift_V": -0.246, "largest_force_left_eV_per_angstrom": 0.119, "dopants": {"Ag": {"effective_coordination_number": 1.91, "oxygen_bond_angstrom": 2.175, "share_of_its_oxygens_on_Si": 0.64, "share_of_its_oxygens_on_Hf": 0.36}, "Lu": {"effective_coordination_number": 5.4, "oxygen_bond_angstrom": 2.225, "share_of_its_oxygens_on_Si": 0.52, "share_of_its_oxygens_on_Hf": 0.63}}, "Si_O_Si_bridges": 39, "oxygens_on_one_Si": 18, "O_O_bonds": 0}, "structure_from_the_learned_potentials": {"cell_angstrom": [10.5, 10.5, 30.0], "elements": "O Si Si Si O O O Si O O O Si Si O Si O Si Si Si O Si O O Si O O O Si Si O O O O O Si O O Si O O Si O O O O Si O O Si O O O O Si O Si O O O Si Si O O Si O O O O O O O O Hf O O Hf O O O O Hf O O Hf Hf O Hf O O O Hf O Hf O O O O O Hf O Hf O O O Hf O O Hf O O Hf Hf O O Hf O O O O Hf Hf O O O O Hf O Hf O O Hf O O O Hf O O O Hf O Hf O O Hf O O O Lu Lu Lu O Lu Ag O Lu Ag O Ag O O O O O Lu Ag Ag O Ag", "tags": "111000111110010001101110010110011100010110000011001010110000011100100001212122111212211222111112212121112212111121222211221111222212112222221121111111111111111111111111", "positions_angstrom": [[6.702, 4.226, 14.74], [6.538, 5.754, 14.25], [6.362, 7.444, 9.227], [1.159, 3.825, 6.021], [6.919, 7.622, 6.036], [6.469, 1.469, 6.258], [10.15, 4.041, 9.928], [9.538, 2.605, 10.453], [0.873, 10.424, 10.864], [7.934, 0.174, 11.268], [5.417, 8.533, 9.935], [8.874, 3.632, 6.346], [10.361, 4.846, 8.522], [7.728, 1.143, 14.952], [3.841, 4.795, 5.825], [1.033, 4.197, 7.608], [7.846, 0.888, 6.935], [7.293, 0.98, 10.066], [4.63, 9.94, 10.006], [4.77, 3.497, 5.426], [7.776, 6.896, 11.875], [9.822, 1.356, 9.495], [5.08, 1.504, 16.154], [8.081, 8.376, 6.92], [1.217, 0.791, 8.258], [9.325, 6.677, 11.668], [1.856, 8.238, 7.438], [8.524, 6.948, 18.415], [0.312, 0.082, 9.366], [8.982, 2.022, 6.64], [10.392, 9.069, 8.89], [7.068, 5.63, 12.698], [7.658, 6.596, 15.137], [6.584, 9.022, 15.657], [2.26, 1.358, 7.155], [3.602, 4.779, 7.424], [3.718, 9.927, 8.648], [0.679, 0.852, 12.199], [2.317, 4.683, 5.232], [7.87, 2.581, 10.43], [3.587, 0.866, 16.432], [7.567, 8.204, 8.48], [1.594, 2.268, 6.006], [10.159, 4.002, 5.395], [4.715, 6.122, 5.503], [6.066, 3.047, 6.309], [5.137, 6.532, 14.313], [5.656, 0.727, 10.043], [0.318, 7.854, 7.914], [0.245, 6.421, 8.687], [2.214, 0.979, 12.764], [8.157, 9.908, 6.379], [10.255, 0.127, 13.298], [4.162, 3.597, 8.366], [10.412, 2.281, 11.807], [7.939, 8.093, 15.641], [7.372, 3.883, 5.784], [3.384, 2.216, 7.967], [7.768, 0.681, 8.521], [3.17, 9.232, 7.272], [5.41, 7.195, 6.513], [4.118, 3.928, 9.925], [6.979, 6.557, 10.408], [3.307, 10.222, 12.885], [5.585, 6.609, 8.028], [2.811, 0.039, 6.378], [3.692, 9.894, 11.317], [9.612, 7.793, 6.793], [8.996, 4.578, 7.669], [4.389, 8.449, 6.581], [5.712, 3.369, 7.881], [9.666, 7.762, 19.264], [4.136, 10.5, 24.339], [2.245, 0.926, 15.517], [5.608, 0.001, 22.954], [5.237, 0.171, 20.426], [2.844, 8.757, 24.711], [8.129, 6.999, 22.76], [6.748, 1.38, 21.175], [5.488, 5.327, 21.247], [8.009, 2.994, 15.534], [8.132, 3.5, 22.761], [1.69, 10.188, 18.61], [4.136, 3.5, 24.342], [6.72, 5.253, 23.246], [5.945, 3.4, 19.634], [8.541, 0.705, 20.506], [5.604, 7.001, 22.952], [0.037, 1.75, 24.762], [0.037, 8.751, 24.764], [4.33, 3.647, 20.874], [9.908, 3.365, 15.584], [0.373, 3.548, 20.426], [10.341, 10.42, 20.168], [3.47, 4.115, 19.201], [2.883, 0.001, 22.753], [5.284, 8.749, 24.767], [6.294, 8.879, 21.033], [9.388, 3.5, 24.342], [8.345, 8.101, 17.251], [1.47, 5.255, 23.24], [1.336, 1.86, 21.163], [1.568, 5.129, 21.15], [3.854, 9.773, 16.764], [1.474, 1.752, 23.239], [0.352, 7.003, 22.949], [9.658, 5.231, 20.303], [6.724, 1.75, 23.247], [3.961, 1.642, 20.804], [0.918, 8.586, 16.921], [10.201, 9.712, 18.185], [0.612, 6.782, 20.421], [5.608, 3.501, 22.955], [9.048, 2.559, 20.192], [1.472, 8.753, 23.238], [0.357, 0.002, 22.948], [0.035, 5.252, 24.765], [5.282, 5.252, 24.768], [3.164, 1.906, 17.64], [3.321, 5.503, 17.597], [9.386, 7.001, 24.342], [8.134, 10.494, 22.761], [4.938, 4.566, 17.039], [1.352, 8.601, 21.142], [4.354, 7.084, 18.88], [1.938, 10.493, 20.561], [2.881, 3.503, 22.758], [9.391, 10.498, 24.341], [8.095, 5.253, 24.715], [8.097, 1.753, 24.716], [2.81, 8.488, 18.071], [2.841, 5.256, 24.711], [8.235, 0.0, 18.681], [7.284, 2.722, 17.388], [6.722, 8.751, 23.245], [2.877, 7.01, 22.756], [0.356, 3.503, 22.949], [2.845, 1.753, 24.71], [4.133, 7.002, 24.34], [5.285, 1.75, 24.768], [5.596, 7.093, 20.361], [3.667, 9.449, 19.934], [8.095, 8.75, 24.718], [5.031, 2.813, 17.906], [1.789, 6.762, 18.834], [3.338, 7.242, 16.509], [9.13, 8.874, 14.897], [0.7, 9.826, 15.156], [7.934, 4.139, 19.187], [1.033, 2.491, 16.738], [7.229, 6.571, 19.347], [6.876, 0.379, 16.898], [0.155, 5.52, 16.505], [2.122, 4.47, 16.338], [8.081, 10.11, 13.293], [6.084, 4.288, 10.954], [5.621, 0.739, 18.616], [2.159, 4.743, 14.213], [10.257, 0.568, 16.736], [0.623, 3.343, 18.576], [7.348, 8.245, 12.627], [2.486, 8.984, 13.683], [4.634, 10.276, 13.771], [4.515, 8.441, 15.025], [0.423, 5.507, 12.238], [2.587, 6.979, 12.798], [8.796, 5.526, 17.716], [2.866, 4.551, 11.555]]}, "structure_after_r2SCAN": {"cell_angstrom": [10.5, 10.5, 30.0], "elements": "O Si Si Si O O O Si O O O Si Si O Si O Si Si Si O Si O O Si O O O Si Si O O O O O Si O O Si O O Si O O O O Si O O Si O O O O Si O Si O O O Si Si O O Si O O O O O O O O Hf O O Hf O O O O Hf O O Hf Hf O Hf O O O Hf O Hf O O O O O Hf O Hf O O O Hf O O Hf O O Hf Hf O O Hf O O O O Hf Hf O O O O Hf O Hf O O Hf O O O Hf O O O Hf O Hf O O Hf O O O Lu Lu Lu O Lu Ag O Lu Ag O Ag O O O O O Lu Ag Ag O Ag", "tags": "111000111110010001101110010110011100010110000011001010110000011100100001212122111212211222111112212121112212111121222211221111222212112222221121111111111111111111111111", "positions_angstrom": [[6.748, 3.88, 14.53], [6.61, 5.42, 14.061], [6.363, 7.432, 9.206], [1.159, 3.825, 6.021], [6.919, 7.622, 6.036], [6.469, 1.469, 6.258], [10.137, 4.007, 9.922], [9.537, 2.566, 10.461], [0.887, 10.392, 10.845], [7.942, 0.044, 11.204], [5.431, 8.508, 9.946], [8.874, 3.632, 6.346], [10.361, 4.846, 8.522], [7.758, 0.899, 14.84], [3.841, 4.795, 5.825], [1.033, 4.197, 7.608], [7.846, 0.888, 6.935], [7.297, 0.934, 10.06], [4.638, 9.914, 9.989], [4.77, 3.497, 5.426], [7.793, 6.729, 11.759], [9.818, 1.33, 9.502], [5.057, 1.076, 15.996], [8.081, 8.376, 6.92], [1.217, 0.791, 8.258], [9.358, 6.627, 11.521], [1.856, 8.238, 7.438], [8.409, 6.561, 18.219], [0.319, 0.07, 9.352], [8.982, 2.022, 6.64], [10.392, 9.069, 8.89], [7.216, 5.364, 12.536], [7.723, 6.225, 14.982], [6.587, 8.654, 15.491], [2.26, 1.358, 7.155], [3.602, 4.779, 7.424], [3.718, 9.927, 8.648], [0.687, 0.787, 12.185], [2.317, 4.683, 5.232], [7.873, 2.51, 10.485], [3.579, 0.41, 16.243], [7.567, 8.204, 8.48], [1.594, 2.268, 6.006], [10.159, 4.002, 5.395], [4.715, 6.122, 5.503], [6.066, 3.047, 6.309], [5.217, 6.192, 14.122], [5.659, 0.701, 10.058], [0.318, 7.854, 7.914], [0.245, 6.421, 8.687], [2.221, 0.889, 12.753], [8.157, 9.908, 6.379], [10.256, 0.018, 13.258], [4.162, 3.597, 8.366], [10.415, 2.223, 11.82], [7.951, 7.742, 15.431], [7.372, 3.883, 5.784], [3.384, 2.216, 7.967], [7.768, 0.681, 8.521], [3.17, 9.232, 7.272], [5.41, 7.195, 6.513], [4.124, 3.897, 9.931], [6.969, 6.468, 10.334], [3.248, 10.067, 12.837], [5.585, 6.609, 8.028], [2.811, 0.039, 6.378], [3.685, 9.845, 11.283], [9.612, 7.793, 6.793], [8.996, 4.578, 7.669], [4.389, 8.449, 6.581], [5.712, 3.369, 7.881], [9.55, 7.296, 19.119], [4.071, 9.982, 24.109], [2.211, 0.461, 15.368], [5.544, -0.517, 22.724], [5.162, -0.309, 20.208], [2.779, 8.239, 24.481], [8.064, 6.481, 22.53], [6.689, 0.858, 20.955], [5.586, 4.806, 20.994], [8.001, 2.721, 15.46], [8.067, 2.982, 22.531], [1.615, 9.755, 18.388], [4.071, 2.982, 24.112], [6.655, 4.735, 23.015], [5.894, 2.847, 19.483], [8.481, 0.187, 20.321], [5.538, 6.483, 22.722], [-0.028, 1.232, 24.532], [-0.028, 8.234, 24.534], [4.287, 3.145, 20.714], [9.93, 3.155, 15.708], [0.281, 3.029, 20.295], [10.272, 9.897, 19.961], [3.491, 3.636, 19.0], [2.818, -0.517, 22.523], [5.219, 8.231, 24.537], [6.214, 8.383, 20.809], [9.323, 2.982, 24.112], [8.389, 7.706, 17.036], [1.405, 4.737, 23.01], [1.26, 1.344, 20.937], [1.498, 4.628, 20.91], [3.815, 9.322, 16.614], [1.408, 1.234, 23.008], [0.287, 6.486, 22.719], [9.553, 4.729, 20.139], [6.658, 1.232, 23.017], [3.911, 1.179, 20.601], [0.89, 8.134, 16.721], [10.132, 9.242, 17.983], [0.498, 6.255, 20.21], [5.543, 2.983, 22.725], [8.971, 2.054, 19.986], [1.408, 8.235, 23.007], [0.292, -0.516, 22.718], [-0.03, 4.734, 24.534], [5.217, 4.734, 24.538], [3.114, 1.445, 17.453], [3.362, 5.07, 17.458], [9.321, 6.483, 24.111], [8.069, 9.976, 22.531], [4.89, 4.087, 16.809], [1.308, 8.045, 20.873], [4.104, 6.556, 18.824], [1.852, 9.971, 20.352], [2.816, 2.985, 22.528], [9.326, 9.98, 24.111], [8.03, 4.735, 24.485], [8.032, 1.235, 24.486], [2.724, 8.047, 17.834], [2.776, 4.739, 24.481], [8.177, -0.482, 18.49], [7.241, 2.364, 17.253], [6.657, 8.233, 23.015], [2.812, 6.492, 22.525], [0.291, 2.985, 22.719], [2.78, 1.236, 24.48], [4.068, 6.485, 24.11], [5.22, 1.232, 24.537], [5.477, 6.615, 20.216], [3.593, 8.989, 19.683], [8.03, 8.232, 24.488], [4.962, 2.354, 17.758], [1.523, 6.119, 18.452], [3.384, 6.8, 16.337], [9.127, 8.551, 14.703], [0.687, 9.371, 14.927], [7.822, 3.663, 19.104], [1.022, 1.89, 16.639], [7.042, 6.199, 19.017], [6.892, 0.007, 16.728], [0.192, 4.806, 16.925], [1.97, 4.108, 16.231], [8.106, 9.915, 13.178], [6.035, 4.164, 10.94], [5.58, 0.279, 18.414], [1.984, 4.642, 14.122], [10.189, 0.137, 16.565], [0.622, 2.854, 18.443], [7.324, 8.02, 12.586], [2.358, 8.794, 13.484], [4.541, 9.986, 13.776], [4.521, 8.056, 14.847], [0.417, 5.358, 12.044], [2.572, 6.815, 12.587], [8.746, 5.11, 17.567], [2.914, 4.337, 11.615]]}, "run_times": ["melt and quench of 2 cells with the learned potential PET-MAD, 64 runs (168 atoms): 2,308 to 5,326 s each on 4 vCPUs (AMD EPYC, Intel Xeon).", "r²SCAN relaxation, 125 runs (168 atoms): 147 to 1,434 s each on 16 vCPUs (AMD EPYC, Intel Xeon).", "HSE06 single point, 4 runs (168 atoms): 546 to 1,213 s each on 16 vCPUs (AMD EPYC, Intel Xeon)."]}